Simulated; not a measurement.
{"formula": "Na3Tl3FeO8", "space_group": "C2/m", "property": "relaxed structure and formation energy", "method": {"name": "r²SCAN", "program": "our DFT code", "known_error": "On oxides and halides in our tests, it missed measured formation enthalpies by 0.07 eV per atom and volumes by 1% on average. Its competing phases and elements may have used any of our builds. Put on one zero, their energies agreed within 0.13 meV per atom in nine of ten, but about one magnetic run in fifty ended in another state."}, "notes": ["A learned potential took the relaxation's first steps, and DFT finished it. No distortion of lower symmetry was looked for, except any that an order of spins or orbitals brings, so the crystal may be unstable against one.", "The values with spin–orbit coupling rest on a further run, with no atom moved and the spins started along c. All the others leave it out. In our tests on six compounds, our DFT code and VASP differed by 0.01 eV per atom on average in the coupling's effect on the formation energy.", "The hull is built from a list of measured and predicted phases of these elements, in the same method. Most of those were relaxed by a learned potential and then loosely by DFT, which in a few left the potential's cell as it was.", "In our tests the cohesive energies of 22 transition metals missed by 0.4 eV per atom on average, and a compound carries its elements' errors in proportion.", "Without spin–orbit coupling, which lowers free atoms of Tl, Pb, Bi and Po, the cohesive energy is too high.", "A label such as Na1 counts that element's sites, in the structure's order.", "Our list of phases has no other structure of this formula, so none was compared.", "Its gap is called direct or indirect in the zone of the magnetic cell, which is twice as large as the crystal's primitive cell and folds its bands.", "r²SCAN can choose the wrong magnetic order, or give one to a crystal that really has none."], "caution": "Some of these results are doubtful; see the notes after them.", "values": {"formation_energy_eV_per_atom": -1.22, "energy_above_hull_meV_per_atom": 47, "cohesive_energy_eV_per_atom": 3.68, "band_gap_eV": 0.67, "gap_is_direct": true, "least_direct_gap_eV": 0.67, "density_g_per_cm3": 7.02, "volume_Å3_per_atom": 13.66, "magnetic_order": "antiferromagnetic", "kind_of_order_is_decided_in_this_method": false, "net_moment_μB_per_formula_unit": 0.0, "formation_energy_with_spin_orbit_eV_per_atom": -1.201, "band_gap_with_spin_orbit_eV": 0.68, "dimensions_of_bonding": 3, "is_polar": false, "nearest_neighbours_Å": {"Fe–O": 1.87, "Tl–O": 2.21, "Na–O": 2.37}, "neighbours": {"Na1 and Na2": "6 O at 2.37 to 2.53 Å [NaO₆ octahedron, angles 67 to 113°]", "Tl1 and Tl2": "6 O at 2.21 to 2.42 Å [TlO₆ octahedron, angles 68 to 112°]", "Fe": "6 O (4 at 1.87 and 2 at 2.25 Å) [FeO₆ octahedron, uneven bonds]", "O1": "2 Tl at 2.21 Å, 1 Fe at 2.25 Å and 2 Na at 2.44 Å", "O2": "3 Tl (1 at 2.25 and 2 at 2.28 Å) and 3 Na (2 at 2.37 and 1 at 2.53 Å)", "O3": "1 Fe at 1.87 Å, 2 Tl at 2.33 and 2.42 Å and 2 Na at 2.39 and 2.44 Å"}, "shortest_distances_of_other_pairs_Å": {"Na–Na": 3.25, "Tl–Tl": 3.25, "Tl–Fe": 3.25, "Na–Tl": 3.3, "Na–Fe": 3.3}, "lowest_mixture_of_other_formulas": [{"formula": "NaTlO2", "space_group": "R-3m", "share_of_atoms": 0.533, "formation_energy_eV_per_atom": -1.212, "structure_is_from": "the Materials Project"}, {"formula": "Tl2O3", "space_group": "Ia-3", "share_of_atoms": 0.167, "formation_energy_eV_per_atom": -0.783, "structure_is_from": "the Materials Project"}, {"formula": "NaFeO3", "space_group": "R-3", "share_of_atoms": 0.167, "formation_energy_eV_per_atom": -1.5, "structure_is_from": "the Materials Project"}, {"formula": "NaFeO2", "space_group": "Pna2_1", "share_of_atoms": 0.133, "formation_energy_eV_per_atom": -1.796, "structure_is_from": "the Materials Project"}], "energy_above_that_mixture_meV_per_atom": 47}, "structure": {"cell": {"a": 11.532, "b": 6.506, "c": 6.606, "beta": 124.2}, "sites": [["Na", "2a", 0, 0, 0], ["Na", "4e", 0.25, 0.25, 0], ["Tl", "2d", 0, 0.5, 0.5], ["Tl", "4f", 0.25, 0.25, 0.5], ["Fe", "2c", 0, 0, 0.5], ["O", "4i", 0.2352, 0, 0.7102], ["O", "4i", 0.2646, 0, 0.2743], ["O", "8j", 0.0008, 0.2041, 0.3024]], "relaxed_in": "r²SCAN", "before_relaxation": {"source": "a calculated one from the Alexandria database", "space_group": "C2/m", "cell": {"a": 11.645, "b": 6.61, "c": 6.731, "beta": 123.98}, "sites": [["Na", "2a", 0, 0, 0], ["Na", "4e", 0.25, 0.25, 0], ["Tl", "2d", 0, 0.5, 0.5], ["Tl", "4f", 0.25, 0.25, 0.5], ["Fe", "2c", 0, 0, 0.5], ["O", "4i", 0.2261, 0, 0.704], ["O", "4i", 0.2632, 0, 0.276], ["O", "8j", 0.0012, 0.2094, 0.2992]]}}, "notes_on_the_results": {"notes": ["Through its 6 O, each Na shares edges with 4 Na, 4 Tl and 2 Fe, and corners with 6 Tl. Through its 6 O, each Tl shares edges with 4 Na, 4 Tl and 2 Fe, and corners with 6 Na. Through its 6 O, Fe shares edges with 6 Na and 6 Tl.", "The formation energy is relative to bcc Na, hcp Tl, ferromagnetic bcc Fe and O₂ molecules.", "The magnetic order is undecided, since the lowest states are too close to rank with confidence.", "The gap depends on the order: in r²SCAN and on the same k-points, another state, with a net moment of 4.0 μB per formula unit, has a gap that is 0.10 eV narrower.", "Without a U, the gap in r²SCAN of a compound with moments on an open d shell can be several times too narrow."]}, "run_times": {"relaxation_and_ground_state": ["The learned potential PET-OMat, first guess at the structure, which DFT may not use (15 atoms): 9 s on 4 vCPUs (AMD EPYC).", "Our DFT code, r²SCAN single point, 4 runs (15 atoms): from 6 s (72 k-points, spin-polarised, light settings) to 42 s (4×4×4 k-mesh, spin-polarised, light settings) on 4 vCPUs, summing to 84 s.", "Our DFT code, r²SCAN single point, 9 runs (spin-polarised): from 7 s (30 atoms, 36 k-points, light settings) to 26 s (30 atoms, 108 k-points) on 16 vCPUs, summing to 2.2 min.", "Our DFT code, r²SCAN relaxation (15 atoms, 120 k-points, spin-polarised, 8 steps): 20 s on 16 vCPUs (Intel Xeon).", "Our DFT code, r²SCAN single point with band energies, 3 runs (30 atoms, spin-polarised): from 8 s (32 k-points, bands at 9 k-points) to 39 s (108 k-points, bands at 78 k-points) on 16 vCPUs, summing to 74 s.", "Our DFT code, r²SCAN+SOC single point with band energies (30 atoms, 32 k-points, bands at 9 k-points): 54 s on 16 vCPUs (Intel Xeon).", "Together these used 81 vCPU-minutes."]}}